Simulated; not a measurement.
{"formula": "Ca4PrO(BO3)3", "space_group": "Cm", "property": "surface energy and band edges", "of": {"face": "(0 2 1)", "terminations": ["O, with Ca at 0.25 Å, O at 0.51 Å and B at 0.81 Å beneath it as cut", "O, with Ca at 1.01 Å beneath it as cut"]}, "method": {"name": "r²SCAN on a slab", "program": "our DFT code"}, "notes": ["The cut isn't flat, but goes round some atoms.", "The cut breaks 15.4 Ca–O (2.29 to 2.95 Å) and 4.2 Pr–O (2.32 to 2.52 Å) bonds per nm², for the two new faces together.", "The slab's two sides differ, so its energy and stress are their means, and any pair of numbers is in the order of the terminations.", "The slab is bare and stoichiometric. A learned potential (PET-OMat) chose its cut.", "The remaining notes are on the crystal's structure and ground state.", "Pr is calculated as trivalent, with its 4f electrons held in the core, so their moment and levels are left out. Its PAW file is pslibrary's, regenerated with an added f projector that was set by agreement with VASP.", "Pr's filled 4f level can really lie above the anions' bands, and narrow the gap greatly.", "The gap in r²SCAN is usually too narrow, unless a real 4f level lies inside it."], "caution": "Some of these results are doubtful; see the notes after them.", "values": {"mean_surface_energy_J_per_m2": null, "ionisation_energy_eV": null, "electron_affinity_eV": null}, "structure": {"cell": {"a": 8.139, "b": 16.001, "c": 3.617, "beta": 101.4}, "sites": [["Ca", "4b", 0, 0.1139, 0], ["Ca", "4b", 0.1275, 0.3184, 0.336], ["Pr", "2a", 0.3548, 0, 0.6662], ["B", "2a", 0.7399, 0, 0.3753], ["B", "4b", 0.3122, 0.1953, 0.7572], ["O", "2a", 0.1744, 0, 0.0841], ["O", "2a", 0.5671, 0, 0.277], ["O", "4b", 0.1587, 0.8308, 0.5583], ["O", "4b", 0.325, 0.4251, 0.4242], ["O", "4b", 0.3237, 0.27, 0.9473], ["O", "4b", 0.4537, 0.1467, 0.7606]], "relaxed_in": "r²SCAN", "starting_structure": "a measured one from the Crystallography Open Database", "slab": {"atoms": 108, "thickness_A": 19.4, "surface_cell": {"a": 8.14, "b": 9.37, "gamma": 111.0}}}, "ground_state": {"method": "r²SCAN", "program": "our DFT code", "energy_above_hull_meV_per_atom": 0, "magnetic_order_without_4f_moments": "none"}, "notes_on_the_results": {"notes": ["As cut, the slab has an electric field inside, from a polar cut or from charge that passes between its sides, and it wasn't relaxed. Another termination of this face needn't have one. Such a field tilts a slab's levels, and makes its energy depend on its thickness. So its figures are unreliable, and none is given as a value."], "on_the_method": {"known_error": "None applies, since it gives no value."}}, "run_times": {"this_property": ["The learned potential PET-OMat, first guess at the structure, which DFT may not use (18 atoms): 10 s on 4 vCPUs (AMD EPYC).", "The learned potential PET-OMat, screening and relaxations of candidate slabs, 6 runs (at most 128 atoms): from 1.9 min (1 face) to 12 min (13 faces) on 16 vCPUs (AMD EPYC), summing to 32 min.", "Our DFT code, r²SCAN single point, 20 runs: from 31 s (18 atoms, 931 k-points) to 8.0 min (108 atoms, 42 k-points, cell with vacuum) on 16 vCPUs (AMD EPYC), summing to 47 min.", "Our DFT code, r²SCAN single point, 6 runs (18 atoms): from 20 s (63 k-points) to 56 s (72 k-points) on 4 vCPUs (Intel Xeon), summing to 4.1 min.", "Our DFT code, r²SCAN single point with band energies, 2 runs (18 atoms, bands at 1 k-point): 13 s (24 k-points) and 18 s (45 k-points) on 4 vCPUs (Intel Xeon).", "Our DFT code, HSE06 single point with band energies (18 atoms, 24 k-points, bands at 1 k-point): 54 s on 16 vCPUs (AMD EPYC).", "Together these used 22 vCPU-hours.", "These runs were for 8 cuts of its faces together."]}}